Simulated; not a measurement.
{"formula": "ScCoRh2C", "space_group": "P4/mmm", "property": "plasma frequency and Fermi velocity", "method": {"name": "r²SCAN", "program": "The DFT code and BoltzTraP2 26.3.1", "known_error": "In our tests on 28 metals, its plasma frequencies missed the measured ones by 13% in the median and were mostly too high, most of all in the magnets Fe and FeSn, at 1.7 and 2.6 times the measured."}, "notes": ["BoltzTraP2 interpolated the bands from 150 irreducible k-points. The sums over the Fermi surface are at 300 K, without spin–orbit coupling. The plasma frequency is Drude's, unscreened. All electrons are taken to have one mean free path λ, which isn't calculated. Correlations that make electrons heavier are left out.", "These are the figures of the magnetic order that is given, and can change much with that order.", "The remaining notes are on the crystal's structure and ground state.", "r²SCAN puts the magnetic metals Cr, Fe and Co too low in energy beside many of their compounds, so one that has been made can seem unstable, most of all where that element is among its competing phases.", "r²SCAN can give a metal moments that are too large, or that the real one lacks, and can choose the wrong order."], "values": {"plasma_frequency_eV": 1.73, "rms_fermi_velocity_1e5_m_per_s": 2.22, "resistivity_times_mean_free_path_1e-16_ohm_m2": 38.8, "lowest_plasma_frequency_eV": 1.71, "highest_plasma_frequency_eV": 1.77, "resistivity_times_mean_free_path_along_best_axis_1e-16_ohm_m2": 35.7, "resistivity_times_mean_free_path_along_worst_axis_1e-16_ohm_m2": 40.5}, "structure": {"cell": {"a": 4.089, "c": 3.787}, "sites": [["Sc", "1a", 0, 0, 0], ["Co", "1c", 0.5, 0.5, 0], ["Rh", "2e", 0, 0.5, 0.5], ["C", "1d", 0.5, 0.5, 0.5]], "relaxed_in": "r²SCAN", "starting_structure": "a calculated one from the Alexandria database"}, "ground_state": {"method": "r²SCAN", "program": "dft", "energy_above_hull_meV_per_atom": 122, "magnetic_order": "antiferromagnetic"}, "notes_on_the_results": {"notes": ["The plasma frequency is 1.71 eV in the ab plane and 1.77 along c, with a root mean square of 1.73. On their own k-mesh, these sums have 0.30 states per eV and atom at the Fermi level.", "The resistivity times λ is 40.5 × 10⁻¹⁶ Ω m² in the ab plane and 35.7 along c, with a harmonic mean of 38.8."]}, "run_times": {"this_property": ["r²SCAN single point with band energies, 3 runs (10 atoms, 9×9×9 k-mesh, spin-polarised): from 16 s (bands at 66 k-points) to 30 s (bands at 320 k-points) on 16 vCPUs (Intel Xeon), summing to 75 s.", "BoltzTraP2, band interpolation and Boltzmann transport, 2 runs (10 atoms, 14 bands): 5 s (150 irreducible k-points) and 6 s (66 irreducible k-points) on 4 vCPUs (Intel Xeon).", "Together these used 21 vCPU-minutes."]}}